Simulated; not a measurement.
{"material": "amorphous Sb₄₉As₅Se₃₀Te₁₆", "family": "selector and phase-change alloys", "design": {"base": "Sb", "second": "As", "second_percent": 5, "third": "Se", "third_percent": 30, "fourth": "Te", "fourth_percent": 16}, "nominal_atomic_percent": {"As": 5.0, "Sb": 49.0, "Se": 30.0, "Te": 16.0}, "method": "One cell of this glass, which learned potentials quenched from the melt and DFT then relaxed. One cell's values scatter about the glass's. The melts were cooled under a load, which was chosen to bring six trial glasses near their measured densities. So fast a quench leaves more disorder than a real glass has, and the composition may really crystallise or unmix. VASP then calculated the cells in r²SCAN+rVV10 at one k-point, without spin. A cell counts as relaxed if no force is over 0.15 eV/Å. A learned potential proposes how the ions follow a strain or a field, and directions in which it slides are pinned. That can leave one cell's modulus a fifth too high. The moduli are Voigt's averages, an upper bound. Neighbours are counted within 0.4 Å of the sum of their covalent radii but not across four-membered rings, and their means are over the atoms. The mean bond length averages each kind of bond's median. The formation energy is from the elements' crystals and molecules, whose runs had their own cutoff and k-meshes, with no correction. The electrons' responses are plain r²SCAN's. The spectrum is of independent electrons on a finer mesh, with the empty bands raised by HSE06's shift. Tauc's line is fitted where α is 100,000 to 400,000 per cm. The index is at 1550 nm, from that spectrum alone. The index leaves out the defects' absorption, below the Tauc gap or under 0.25 eV in r²SCAN. A nearly gapless cell's index can be a fifth from the others'.", "check_against_measurements": {"summary": "Against measurements on chalcogenide films and glasses, this method's mean error, and its root-mean-square error in a change, were: density 3% low and 4% (32 cases, and 1 with no value); Young's modulus 14% low and 20% (32 cases); index 7% high and 11% (18 cases); dielectric constant κ 4% high and 24% (8 cases, and 2 with no value); Tauc gap 22% low and 29% (27 cases). Over amorphous materials of all sorts, they were 1% high and 2% for 50 bond lengths, and 1% high and 13% for 53 coordination numbers. Between like materials the Tauc gap did no better than predicting no change. There were too few cases to judge dielectric constant κ. No formation energy or thermal conductivity was compared.", "properties": {"density": {"bar": "met", "least_change_taken_as_resolved": "10%"}, "Young's modulus": {"bar": "missed, with an error in a change of 20%, against a bar of 13% and 44% for predicting no change", "least_change_taken_as_resolved": "22%"}, "refractive index": {"bar": "missed, with an error in a change of 11%, against a bar of 3.5% and 22% for predicting no change", "least_change_taken_as_resolved": "13%"}, "mean bond length": {"bar": "missed, with an error in a change of 2.7% among films, against a bar of 2% and 22% for predicting no change", "least_change_taken_as_resolved": "4%"}, "mean coordination number": {"bar": "missed, with an error in a change of 13% (15% among films), against a bar of 10% and 69% for predicting no change", "least_change_taken_as_resolved": "17%"}}, "failed": {"Tauc gap, between like materials": "an error in a change of 29%, against a bar of 9% and 24% for predicting no change"}}, "atoms_in_the_cell": {"As": 5, "Sb": 49, "Se": 30, "Te": 16}, "density_g_per_cm3": 5.526, "youngs_modulus_gpa": 20.521, "mean_coordination": 2.76, "mean_bond_length_angstrom": 2.754, "formation_energy_ev_per_atom": -0.059, "bulk_modulus_gpa": 18.45, "shear_modulus_gpa": 7.805, "failures": [], "structure_from_the_learned_potential": {"cubic_cell_side_angstrom": 14.469, "positions_angstrom": {"As": [[6.26, 8.479, 8.497], [7.391, 3.037, 6.59], [11.614, 6.449, 1.013], [12.243, 3.71, 7.741], [10.47, 0.42, 6.538]], "Sb": [[8.459, 7.719, 9.908], [11.763, 2.42, 5.392], [4.075, 6.853, 8.611], [7.154, 11.128, 10.753], [5.841, 4.717, 4.072], [9.349, 0.654, 13.975], [10.038, 3.819, 1.936], [8.595, 11.632, 7.156], [5.604, 0.959, 5.905], [10.243, 12.474, 13.225], [9.096, 13.279, 10.626], [4.495, 5.522, 14.422], [10.542, 6.365, 13.031], [3.908, 0.09, 9.725], [13.552, 8.694, 11.663], [12.711, 2.634, 13.473], [5.133, 2.247, 11.391], [10.29, 3.708, 9.53], [4.116, 6.672, 2.687], [0.214, 7.324, 3.385], [12.266, 13.755, 8.187], [10.199, 8.603, 1.758], [2.502, 10.303, 11.217], [12.181, 9.677, 7.833], [11.282, 7.57, 5.166], [7.286, 7.418, 6.268], [5.911, 11.338, 8.147], [13.039, 11.14, 10.214], [8.135, 6.617, 0.192], [13.507, 6.067, 7.409], [0.991, 11.082, 6.011], [7.235, 14.296, 1.204], [0.464, 0.399, 7.681], [2.829, 3.222, 14.385], [13.364, 12.801, 0.606], [8.325, 10.852, 3.008], [1.742, 10.249, 1.797], [4.633, 11.098, 4.596], [6.868, 4.136, 13.639], [14.143, 2.714, 9.319], [2.289, 3.838, 5.493], [6.582, 5.724, 11.197], [2.534, 3.501, 11.518], [5.439, 9.896, 0.302], [0.594, 5.297, 14.345], [2.002, 14.135, 3.821], [8.943, 0.111, 3.503], [8.822, 1.561, 8.311], [2.51, 13.896, 13.818]], "Se": [[7.845, 0.761, 11.815], [8.81, 9.501, 5.676], [2.946, 8.503, 0.248], [3.996, 5.969, 5.622], [7.112, 12.713, 4.573], [1.237, 4.924, 8.136], [7.708, 11.691, 0.524], [12.458, 11.88, 6.374], [7.03, 8.389, 13.164], [0.329, 1.37, 5.257], [6.199, 14.132, 8.337], [9.579, 10.329, 9.316], [1.741, 5.274, 2.715], [13.514, 3.836, 1.283], [12.888, 5.636, 4.159], [14.199, 8.757, 6.32], [3.351, 13.041, 5.934], [9.254, 6.953, 3.586], [2.652, 9.374, 4.791], [0.651, 11.184, 14.029], [6.104, 8.888, 2.588], [13.624, 4.717, 12.188], [4.436, 1.114, 14.239], [10.223, 3.643, 13.605], [6.22, 3.827, 9.521], [9.094, 6.268, 7.804], [0.183, 12.273, 3.756], [1.023, 12.009, 9.899], [12.117, 9.365, 3.454], [12.662, 13.449, 12.674]], "Te": [[11.705, 1.523, 10.664], [4.122, 2.508, 3.537], [3.734, 2.411, 7.504], [3.932, 6.664, 11.482], [13.808, 7.795, 0.601], [1.311, 0.874, 11.589], [11.093, 9.389, 12.843], [3.852, 12.226, 1.982], [12.192, 7.034, 9.776], [0.572, 0.608, 1.107], [9.382, 3.913, 5.07], [11.344, 1.315, 2.171], [2.512, 9.179, 8.647], [4.554, 12.383, 11.687], [10.687, 12.441, 3.194], [7.347, 2.931, 1.973]]}}, "structure_relaxed_by_dft": {"cubic_cell_side_angstrom": 14.783, "positions_angstrom": {"As": [[6.374, 8.856, 8.631], [7.634, 3.181, 6.781], [11.824, 6.637, 0.926], [12.665, 3.883, 7.806], [10.728, 0.538, 6.767]], "Sb": [[8.337, 7.665, 10.055], [12.036, 2.477, 5.529], [4.039, 7.494, 8.768], [7.413, 11.462, 10.965], [6.041, 5.064, 4.064], [9.293, 0.528, 14.267], [10.416, 3.748, 1.902], [8.857, 11.855, 7.508], [6.001, 1.069, 6.015], [10.331, 12.754, 13.438], [9.271, 13.688, 10.865], [4.573, 5.713, 14.647], [10.938, 6.576, 13.169], [4.119, 0.118, 9.992], [14.227, 8.694, 11.59], [12.949, 2.704, 13.812], [5.177, 2.404, 11.566], [10.662, 3.934, 9.622], [4.255, 6.86, 2.505], [0.151, 7.425, 3.459], [12.535, 14.179, 8.379], [10.383, 8.725, 1.815], [2.594, 10.896, 11.536], [12.47, 10.066, 8.17], [11.504, 7.646, 5.237], [7.372, 7.741, 6.401], [6.104, 11.792, 8.39], [13.508, 11.323, 10.655], [8.456, 6.959, 14.706], [14.366, 6.025, 7.505], [0.957, 11.257, 6.166], [7.211, 14.292, 1.148], [0.464, 0.385, 7.777], [2.949, 3.343, 0.032], [13.588, 13.075, 0.709], [8.256, 10.978, 3.361], [1.749, 10.399, 1.605], [4.539, 11.238, 4.693], [7.06, 4.419, 14.04], [14.492, 2.71, 9.415], [2.655, 3.895, 5.645], [6.425, 5.816, 11.342], [2.543, 3.523, 11.958], [5.59, 10.003, 0.12], [0.542, 5.307, 0.112], [1.927, 14.302, 3.952], [8.907, 0.008, 3.458], [9.113, 1.787, 8.528], [2.542, 14.259, 14.177]], "Se": [[7.833, 0.711, 12.079], [9.056, 9.743, 5.998], [2.93, 8.714, 0.05], [4.429, 5.77, 6.06], [7.025, 12.913, 4.618], [1.555, 4.628, 8.48], [7.797, 11.74, 0.76], [12.565, 12.213, 6.656], [7.374, 8.734, 13.181], [0.334, 1.262, 5.326], [6.421, 14.541, 8.643], [9.714, 10.591, 9.649], [1.732, 5.429, 2.971], [13.772, 3.769, 1.411], [13.082, 5.777, 4.205], [14.256, 9.045, 6.515], [3.382, 13.142, 6.034], [9.438, 7.111, 3.647], [2.56, 9.503, 5.027], [0.609, 11.578, 14.31], [6.415, 8.537, 2.077], [14.023, 4.752, 12.622], [4.437, 1.177, 14.719], [10.518, 3.742, 13.997], [5.847, 4.024, 9.569], [8.947, 6.284, 7.891], [0.163, 12.414, 3.867], [1.022, 12.587, 10.287], [12.249, 9.504, 3.593], [12.733, 13.835, 13.159]], "Te": [[11.885, 1.752, 10.918], [4.57, 2.672, 3.715], [3.828, 2.045, 7.517], [3.98, 7.241, 11.559], [14.067, 7.912, 0.63], [1.365, 0.943, 11.947], [11.719, 9.389, 12.679], [3.95, 12.227, 1.999], [12.879, 6.991, 9.723], [0.527, 0.53, 1.2], [9.603, 3.889, 5.147], [11.466, 1.13, 2.279], [2.602, 9.903, 8.907], [4.758, 12.786, 12.055], [10.587, 12.56, 3.379], [7.641, 3.067, 1.85]]}}, "run_times": ["melt and quench on a learned NEP in LAMMPS, and an anneal on PET-MAD-S 1.6, 6 runs (100 atoms): 1,183 to 1,422 s each on 4 vCPUs (AMD EPYC).", "r²SCAN+rVV10 relaxation in VASP, 6 runs (100 atoms): 610 to 2,421 s each on 16 vCPUs (AMD EPYC, Intel Xeon).", "r²SCAN response to a field in VASP, 4 runs (100 atoms): 3,183 to 7,490 s each on 16 vCPUs (AMD EPYC, Intel Xeon).", "r²SCAN+rVV10 force constants in VASP, 2 runs (100 atoms): 539 to 724 s each on 16 vCPUs (AMD EPYC).", "r²SCAN+rVV10 elastic constants in VASP, 6 runs (100 atoms): 800 to 1,420 s each on 16 vCPUs (AMD EPYC, Intel Xeon).", "HSE06 levels in VASP, 4 runs (100 atoms): 148 to 286 s each on 16 vCPUs (AMD EPYC, Intel Xeon).", "r²SCAN optical spectrum in VASP, 4 runs (100 atoms): 480 to 1,026 s each on 16 vCPUs (AMD EPYC, Intel Xeon)."]}